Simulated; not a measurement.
{"step": "Si• + H₂ → Si–H + H", "site": "a dangling bond on Si, backed by three O", "place": "3.6 Å into the amorphous SiO₂ from interface 2, strained Si₀.₅Ge₀.₅(001) under SiO₂", "stack": "SiO₂ on strained Si₀.₅Ge₀.₅(001)", "series": ["a molecule that passivates one dangling bond and frees an H atom (at H113, a dangling bond on Si, backed by three O) in a stack of SiO₂ on strained Si₀.₅Ge₀.₅(001), by the molecule", "the step X• + H₂ → X–H + H (X is the site's own atom), at the dangling bonds in a stack of SiO₂ on strained Si₀.₅Ge₀.₅(001)", "X• + H₂ → X–H + H (X is the site's own atom), at the dangling bond that H113 leaves in a stack of SiO₂ on Si(001) (model 3), and in stacks of the same bonding, by the channel's share of Ge"], "model": "The clean cell has 208 atoms and is 10.9 × 10.9 Å in the plane. It repeats 18 Å of Si₀.₅Ge₀.₅ and 12 Å of amorphous SiO₂, with no vacuum. In the plane the Si₀.₅Ge₀.₅ has r²SCAN's lattice constant of Si (a = 5.444 Å). The alloy is ordered, but its atoms that bond to the film's anions are all Si, and so are those that bear H. Its band edges are those of a 16-atom cell, which in r²SCAN lay within 0.06 eV (about 10% of the gap) of the mean of six random 64-atom ones. The film is one small, fully bonded network of about 2.2 g/cm³, which stands in for the glass. The channel's atoms with one, two and three bonds to O number 2, 5 and 2 at interface 1, and 2, 5 and 0 at interface 2. The cell has the bonds of a model of SiO₂ on Si(001). That is one of 48 networks that were annealed by switching bonds under a model of springs, with six H atoms on chosen sorts of site. The learned potential PET-MAD relaxed the lowest, and r²SCAN chose among eight for a low energy, a clean gap, a small field in the channel and a usual density. The cell was aged until 47 anneals and pushes with PET-MAD proposed nothing that r²SCAN put 0.01 eV lower. r²SCAN then relaxed its atoms and its period. A real interface has many local structures, and this is only one. The disorder of so small a cell leaves a built-in field of about 0.5 V/nm in the film, in HSE06, which shifts its levels with depth.", "method": "Plane-wave PAW DFT in our DFT code, with waves that fade out about a cutoff of 510 eV and end at 561, the one k-point (¼, ¼, ¼) and 0.01 eV of Gaussian smearing. A model of springs sketched routes for this step, with its possible partners and the sides from which they meet. A learned potential followed those, and proposed 2 routes. The meta-GGA r²SCAN took a single point at each one's top, and relaxed the ends of the lowest 1, with all atoms free in a fixed lattice. It ran a climbing-image nudged elastic band of five inner images on 1 of them. The screened hybrid HSE06 then relaxed that route's ends and band again. The values in the double range-separated hybrid HISS and the long-range corrected hybrid LC-ωPBE are single points on HSE06's structures. The values in r²SCAN+rVV10 and the GGA RPBE are single points on r²SCAN's structures. The periodic images of each stage's fitted dipole are removed by this study's own model of layered dielectrics. Every functional's start, top and end were solved with a search for lower electronic states. This is one step at one site of one model, and another mechanism can be lower. The energies have no vibrations, tunnelling or temperature.", "known_errors": "Against 10 measured activation energies of H₂'s reaction with dangling bonds and of the H's loss, with zero-point terms, HSE06 was 0.35 eV off on average (16% of their size). That missed our marks, but beat predicting no change between like cases. The others' mean misses were: HISS 0.36 eV (17%), r²SCAN 0.39 eV (18%). At the Si and Ge of a channel, its barriers counted from H₂ in the gas were on average 0.33 eV too low (21%), and its energies to free an H atom 0.48 eV too high (18%). Some of the measured barriers count from H₂ dissolved in the oxide, which could move that first error by 0.1 eV (6%) either way. Those are all in Si, SiGe, SiC or SiO₂, and no other material's, passivant's or step's energy was checked. In 162 cases drawn at random, a wider search from another seed found a top over 0.1 eV lower in r²SCAN for 11, by up to 1.05 eV (65% of its barrier). In 124 cases, VASP's r²SCAN barrier on the same structures differed by 0.01 eV on average (0.9%). A site alone was relaxed once from the clean stack's structure, with no search for lower forms. ", "conventions": "The reaction energy is the end's less the start's. Each is this route's own local minimum, with the reactants or the products side by side, and their lowest form can lie well under it. Atoms keep their numbers in the clean stack, but for added ones and the site's own H, which follow those, and z runs across the layers. Each near atom is given in one periodic image, so a bond may cross the cell's edge. An IAO charge is an atom's charge in our DFT code's intrinsic atomic orbitals.", "bonds_in_HSE06": {"broken": ["H209–H210"], "formed": ["Si112–H209"]}, "barrier_eV": {"HSE06": 0.46, "HISS": 0.48, "LC-ωPBE": 0.52, "r²SCAN": 0.46, "r²SCAN+rVV10": 0.47, "RPBE": 0.55}, "reverse_barrier_eV": {"HSE06": 0.16, "HISS": 0.25, "LC-ωPBE": 0.27, "r²SCAN": 0.07, "r²SCAN+rVV10": 0.08, "RPBE": 0.0}, "reaction_energy_eV": {"HSE06": 0.31, "HISS": 0.23, "LC-ωPBE": 0.25, "r²SCAN": 0.39, "r²SCAN+rVV10": 0.39, "RPBE": 0.55}, "eV over the neutral dangling bond alone and H₂ in the gas": {"start": {"HSE06": 0.02, "HISS": 0.01, "LC-ωPBE": 0.04, "r²SCAN": -0.02, "r²SCAN+rVV10": -0.1, "RPBE": 0.11}, "top": {"HSE06": 0.48, "HISS": 0.48, "LC-ωPBE": 0.56, "r²SCAN": 0.44, "r²SCAN+rVV10": 0.37, "RPBE": 0.65}, "end": {"HSE06": 0.32, "HISS": 0.24, "LC-ωPBE": 0.29, "r²SCAN": 0.37, "r²SCAN+rVV10": 0.29, "RPBE": 0.65}}, "eV over the neutral passivated site alone and a free H atom": {"start": {"HSE06": -0.28, "HISS": -0.21, "LC-ωPBE": -0.22, "r²SCAN": -0.46, "r²SCAN+rVV10": -0.52, "RPBE": -0.41}, "top": {"HSE06": 0.18, "HISS": 0.26, "LC-ωPBE": 0.3, "r²SCAN": 0.01, "r²SCAN+rVV10": -0.05, "RPBE": 0.13}, "end": {"HSE06": 0.02, "HISS": 0.01, "LC-ωPBE": 0.03, "r²SCAN": -0.06, "r²SCAN+rVV10": -0.14, "RPBE": 0.13}}, "reaction_energy_between_the_separated_parts_eV": {"HSE06": 0.3, "HISS": 0.22, "LC-ωPBE": 0.26, "r²SCAN": 0.44, "r²SCAN+rVV10": 0.42, "RPBE": 0.52}, "agreement_of_the_functionals": {"spread_of_the_barrier": "0.09 eV, or 20% of HSE06's barrier", "all_give_the_reaction_energy_one_sign": true}, "paths": {"HSE06": {"distance_along_it_angstrom": [0.0, 0.66, 1.27, 1.93, 2.64, 3.57, 4.34], "uncorrected_energy_eV": [0.0, 0.03, 0.15, 0.46, 0.34, 0.32, 0.31], "lengths_angstrom": {"Si112–H209": [2.98, 2.66, 2.26, 1.59, 1.47, 1.47, 1.47], "H209–H210": [0.75, 0.75, 0.77, 1.13, 1.96, 2.31, 2.56]}}, "r²SCAN": {"distance_along_it_angstrom": [0.0, 0.51, 1.03, 1.5, 1.95, 2.51, 3.15], "uncorrected_energy_eV": [0.0, 0.02, 0.09, 0.23, 0.46, 0.4, 0.39], "lengths_angstrom": {"Si112–H209": [3.05, 2.76, 2.44, 2.09, 1.6, 1.48, 1.47], "H209–H210": [0.75, 0.75, 0.75, 0.78, 1.13, 1.81, 2.22]}}}, "hydrogen's_vibrations_in_r²SCAN": {"moving_atoms_with_all_others_held": ["H209", "H210"], "harmonic_modes_per_cm": {"start": [91, 115, 230, 270, 283, 4346], "top": ["945i", 175, 250, 928, 950, 1119], "end": [112, 153, 261, 816, 851, 2228], "H₂ in the gas": [4437]}, "zero_point_energy_to_add_eV": {"barrier": {"H": -0.119, "D": -0.084}, "top_over_H₂_in_the_gas": {"H": -0.06, "D": -0.04}, "reverse_barrier": {"H": -0.062, "D": -0.044}, "reaction_energy": {"H": -0.057, "D": -0.04}}}, "rates": {"about": "Estimates as (kT/h) exp(−barrier/kT), with any zero-point term above, and with no entropy or tunnelling. They are for atoms that already lie as at that end, so the supply of a reactant isn't in them. A barrier under 0.15 eV has none, nor has a path with no top between its ends, or an end that is held or that lies over a dip. The isotope ratio is from the harmonic partition functions of the modes above. An error of 0.1 eV is a factor of 18 at 125 °C, and of 6 at 400 °C.", "forward at 125 °C": {"log10_per_second": {"HSE06": 8.6, "HISS": 8.3, "LC-ωPBE": 7.8, "r²SCAN": 8.6, "r²SCAN+rVV10": 8.5, "RPBE": 7.5}, "spread_in_decades": 1.1, "rate_over_that_with_D_for_every_moving_H": 5.1}, "forward at 400 °C": {"log10_per_second": {"HSE06": 10.6, "HISS": 10.4, "LC-ωPBE": 10.1, "r²SCAN": 10.6, "r²SCAN+rVV10": 10.5, "RPBE": 9.9}, "spread_in_decades": 0.7, "rate_over_that_with_D_for_every_moving_H": 3.0}, "reverse at 125 °C": {"log10_per_second": {"HISS": 10.5, "LC-ωPBE": 10.3}, "spread_in_decades": 0.2, "rate_over_that_with_D_for_every_moving_H": 2.3}, "reverse at 400 °C": {"log10_per_second": {"HISS": 11.7, "LC-ωPBE": 11.6}, "spread_in_decades": 0.1, "rate_over_that_with_D_for_every_moving_H": 1.8}}, "electrons_in_HSE06": {"gap of Si₀.₅Ge₀.₅, eV": 0.74, "start": {"iao_charges": {"H209": -0.01, "H210": 0.0, "Si112": 1.4}, "hirshfeld_spins": {"Si112": 0.65}, "localised orbitals over the valence edge of Si₀.₅Ge₀.₅": [{"eV": -1.34, "spin": "up", "filling": 1.0, "largest_shares": {"Si112": 0.35, "O151": 0.06, "O199": 0.06, "H209": 0.06}}]}, "top": {"iao_charges": {"H209": -0.15, "H210": -0.04, "Si112": 1.58}, "hirshfeld_spins": {"H210": 0.54, "Si112": 0.21, "H209": 0.09}, "localised orbitals over the valence edge of Si₀.₅Ge₀.₅": [{"eV": -1.19, "spin": "up", "filling": 1.0, "largest_shares": {"H210": 0.28, "H209": 0.11, "Si112": 0.08}}, {"eV": -1.18, "spin": "up", "filling": 1.0, "largest_shares": {"H210": 0.2, "H209": 0.08, "Si112": 0.06}}]}, "end": {"iao_charges": {"H209": -0.18, "H210": 0.01, "Si112": 1.59}, "hirshfeld_spins": {"H210": 0.87}}}, "ends_in_HSE06": {"start": [{"atom": "H209", "bonds_angstrom": {"H210": 0.747}}, {"atom": "H210", "bonds_angstrom": {"H209": 0.747}}, {"atom": "Si112", "bonds_angstrom": {"O195": 1.62, "O199": 1.626, "O151": 1.645}, "bond_angles_degrees": [105.6, 109.6, 112.6]}], "end": [{"atom": "H209", "bonds_angstrom": {"Si112": 1.466}}, {"atom": "H210", "bonds_angstrom": {}}, {"atom": "Si112", "bonds_angstrom": {"H209": 1.466, "O195": 1.613, "O199": 1.62, "O151": 1.637}, "bond_angles_degrees": [106.0, 108.4, 109.5, 109.9, 110.4, 112.5]}]}, "near_atoms_in_HSE06_angstrom": {"start": {"H210": [0.6, 0.35, -0.81], "H209": [0.22, -0.02, -0.29], "Si112": [-1.26, -2.04, 1.32], "O178": [-0.25, 2.04, 2.22], "H115": [-1.43, 2.65, -1.32], "O143": [2.04, -2.64, 0.59], "O202": [2.0, 0.88, 2.65], "O195": [-2.01, -2.85, 0.14], "O162": [-2.62, 2.09, 1.04], "O158": [1.83, 1.95, -2.38], "O114": [-1.88, 2.26, -2.07], "O151": [-0.15, -3.09, 1.94], "O199": [-2.34, -1.56, 2.43], "O163": [3.8, -0.66, -0.19], "Si130": [1.16, -3.81, 1.29], "O145": [-2.61, -2.3, -2.36], "Si132": [2.81, 2.92, -1.53], "O182": [3.82, 1.98, -0.69], "Si127": [1.32, 1.77, -3.9], "O206": [1.54, -2.26, -3.57], "Si121": [-2.73, -3.4, -1.18], "O172": [1.26, 0.21, -4.35], "Si129": [-3.28, -0.71, 3.45], "O164": [0.66, -4.9, 0.2]}, "top, those over 0.1 Å from the start": {"H210": [0.0, 0.0, 0.0], "H209": [-0.51, -0.8, 0.62]}, "end, those over 0.1 Å from the start": {"H210": [-0.22, -0.38, -1.68], "H209": [-0.54, -0.84, 0.81]}}, "run_times": ["r²SCAN relaxation in our DFT code (208 atoms): 57 s on 16 vCPUs (AMD EPYC).", "r²SCAN single point with a search for lower states in our DFT code, 5 runs (207 to 209 atoms): 113 to 329 s each on 16 vCPUs (AMD EPYC, Intel Xeon).", "sketches of the reaction's routes from a model of springs: 4 s on 2 vCPUs (Intel Xeon).", "searches for saddles and their ends with a learned potential, and not DFT (209 atoms): 128 s on one shared H100.", "r²SCAN single point in our DFT code, 2 runs (209 atoms): 155 to 231 s each on 16 vCPUs (Intel Xeon).", "r²SCAN relaxation of a reaction's end in our DFT code, 3 runs (207 to 209 atoms): 134 to 219 s each on 16 vCPUs (AMD EPYC, Intel Xeon).", "r²SCAN elastic band in our DFT code (209 atoms): 778 s on 32 vCPUs (AMD EPYC).", "HSE06 relaxation in our DFT code (208 atoms): 292 s on 16 vCPUs (AMD EPYC).", "HSE06 single point with a search for lower states in our DFT code, 5 runs (207 to 209 atoms): 31 to 40 s each on one H200.", "HSE06 relaxation of a reaction's end in our DFT code, 3 runs (207 to 209 atoms): 20 to 33 s each on one H200.", "HSE06 elastic band in our DFT code (209 atoms): 197 s on one H200.", "HISS single point with a search for lower states in our DFT code, 4 runs (207 to 209 atoms): 45 to 53 s each on one H200.", "HISS single point with a search for lower states in our DFT code (208 atoms): 64 s on one H100.", "RPBE single point with a search for lower states in our DFT code, 5 runs (207 to 209 atoms): 84 to 246 s each on 16 vCPUs (AMD EPYC, Intel Xeon).", "r²SCAN+rVV10 single point with a search for lower states in our DFT code, 5 runs (207 to 209 atoms): 103 to 372 s each on 16 vCPUs (AMD EPYC, Intel Xeon).", "LC-ωPBE single point with a search for lower states in our DFT code, 5 runs (207 to 209 atoms): 62 to 85 s each on one H200.", "r²SCAN displacements of hydrogen in our DFT code, 3 runs (209 atoms): 646 to 1,031 s each on 16 vCPUs (Intel Xeon)."]}